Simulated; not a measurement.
{"formula": "Cu2NiO2", "space_group": "C2/c", "property": "magnetic ordering temperature, exchange couplings and magnons", "method": {"name": "r²SCAN fit to collinear orders' energies, with a classical Monte Carlo", "program": "The DFT code and UppASD 6.0.2", "known_error": "On insulators in our tests, it came within a quarter of the measured ordering temperature for 8 of 17, and was mostly too high."}, "notes": ["The couplings are from the energies of collinear orders, with the relaxed crystal held. 19 runs were made, in cells of up to 20 atoms. The k-meshes have 75 to 150 points.", "The magnons are from linear spin-wave theory without anisotropy.", "The Curie–Weiss temperature is much rougher than an ordering temperature, and can have the wrong sign where couplings compete.", "A coupling's neighbours are the number of such pairs that an atom of its first site has, on average.", "With the same couplings, quantum spins S would have mean-field and Curie–Weiss temperatures (S + 1)/S times as large as these classical ones.", "For Cr, Mn, Fe and Ni, r²SCAN's couplings are about 1.2 to 2.2 times too strong (judging by Alaei et al., arXiv:2504.15764). Classical spins order too low, which partly hides that in the temperature.", "The remaining notes are on the crystal's structure and ground state.", "r²SCAN binds monovalent Cu in oxides too weakly against divalent Cu and the metal, by about 0.1 eV for each Cu atom in our test against measurement. So it makes Cu₂O unstable against CuO and Cu, though the real one is stable.", "r²SCAN can choose the wrong magnetic order, or give one to a crystal that really has none."], "caution": "The crystal's structure or ground state is in some doubt; see the notes after the results.", "values": {"neel_temperature_K": 38, "mean_field_temperature_K": 72, "curie_weiss_temperature_K": 48, "model_keeps_the_order": true, "magnon_bandwidth_meV": 35, "fastest_magnon_speed_km_per_s": 2.9, "slowest_magnon_speed_km_per_s": 1.5, "mean_spins_with_what_they_induce_μB": {"Ni": 2.0}, "chief_couplings": [{"pair": "Ni–Ni", "distance_Å": 2.89, "neighbours": 2, "spins": "parallel", "J_meV": 7.66}, {"pair": "Ni–Ni", "distance_Å": 4.1, "neighbours": 2, "spins": "opposed", "J_meV": 0.34}, {"pair": "Ni–Ni", "distance_Å": 5.26, "neighbours": 2, "spins": "parallel", "J_meV": -0.12}, {"pair": "Ni–Ni", "distance_Å": 5.58, "neighbours": 4, "spins": "opposed", "J_meV": -0.59}, {"pair": "Ni–Ni", "distance_Å": 5.71, "neighbours": 2, "spins": "parallel", "J_meV": 0.41}, {"pair": "Ni–Ni", "distance_Å": 5.77, "neighbours": 4, "spins": "opposed", "J_meV": -0.52}, {"pair": "Ni–Ni", "distance_Å": 6.05, "neighbours": 2, "spins": "opposed", "J_meV": 0.35}, {"pair": "Ni–Ni", "distance_Å": 6.23, "neighbours": 2, "spins": "parallel", "J_meV": 0.19}, {"pair": "Ni–Ni", "distance_Å": 7.48, "neighbours": 2, "spins": "parallel", "J_meV": -0.41}]}, "structure": {"cell": {"a": 7.476, "b": 8.284, "c": 5.257, "beta": 130.43}, "sites": [["Cu", "4a", 0, 0, 0], ["Cu", "4c", 0.25, 0.25, 0], ["Ni", "4e", 0, 0.4277, 0.25], ["O", "8f", 0.1977, 0.4192, 0.7321]], "relaxed_in": "r²SCAN", "starting_structure": "a calculated one from the Alexandria database"}, "ground_state": {"method": "r²SCAN", "program": "dft", "energy_above_hull_meV_per_atom": 157, "magnetic_order": "antiferromagnetic"}, "notes_on_the_results": {"notes": ["They are fitted to E = −Σ J e·e over pairs of unit vectors, so a positive J favours parallel spins. There are 9 couplings, out to 7.5 Å, which take in those of longer bonds. The fit has no separate term for 3 bonds within that reach. The fit misses the energies by 0.03 meV per spin, where those energies span 20 meV per spin.", "All of one atom's couplings add up to: Ni +18.6 meV. In such a sum each counts as positive where it favours this order. In the model, parallel spins lie 3.1 meV per spin above this order, with the structure held.", "In the model this order is stable against every small turn, so no spiral, canting or other order lies lower.", "The remaining notes are on the crystal's structure and ground state.", "Another structure of this formula, one built by analogy with a form of Ag₂NiO₂, in space group R-3m, lies 14 meV per atom below the crystal.", "Without a U, the gap in r²SCAN of a compound with moments on an open d shell can be several times too narrow."]}, "run_times": {"this_property": ["r²SCAN single point, 17 runs (20 atoms, spin-polarised): from 7 s (75 k-points) to 32 s (80 k-points) on 16 vCPUs, summing to 5.1 min.", "r²SCAN single point, 2 runs (10 atoms, 150 k-points, spin-polarised): 23 to 38 s each on 4 vCPUs (AMD EPYC).", "UppASD, classical Heisenberg Monte Carlo temperature scan with the model's ground state and spin waves (4 spins and 44 couplings per cell, supercells of some thousands of spins): 19 s on 16 vCPUs (AMD EPYC).", "Together these used 91 vCPU-minutes."]}}